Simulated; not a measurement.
{"formula": "C15H11ClO4", "space_group": "P2_1", "property": "refractive index and optical absorption", "method": {"name": "r²SCAN+rVV10 by independent particles, moved to HSE06's gap, without excitons, local fields, phonons or spin–orbit coupling", "program": "dft", "known_error": "In our tests on three crystals of molecules or rare-gas atoms the refractive index was 6 to 9% too high, partly because their relaxed cells are denser than the measured ones."}, "notes": ["Local fields, which are strong in a molecule or a molecular ion, would lower the index most along its bonds, and can halve the birefringence, though they hardly changed a carbonate's.", "The onsets rest on HSE06's gap, which is too narrow in such crystals, and leave out excitons, which lower a real edge and so take back much of that error, or reverse it. In our two tests, that gap lay 0.3 and 0.4 eV above the measured edge of absorption.", "Coordinates of k are in the reciprocal axes of the conventional cell.", "The remaining notes are on the crystal's structure and ground state.", "In a crystal of molecules, the gap in r²SCAN+rVV10 was typically 35 to 45% narrower than by G₀W₀ in our tests."], "values": {"refractive_index_at_long_wavelengths": 1.81, "electronic_permittivity": 3.27, "refractive_index_at_589_nm": 1.87, "refractive_index_at_589_nm_by_polarisation": {"at 18° from c": 1.65, "at 12° from a": 1.85, "along b": 2.08}, "birefringence_at_long_wavelengths": 0.363, "birefringence_at_589_nm": 0.43, "abbe_number": 17, "onset_of_direct_absorption_at_1_per_μm_eV": 4.27, "onset_above_band_gap_eV": 0.54, "onset_of_direct_absorption_at_10_per_μm_eV": 4.38, "direct_absorption_at_589_nm_per_μm": 0, "efficiency_of_an_ideal_solar_cell_0.5_μm_thick_by_direct_absorption_percent": 0.0}, "structure": {"cell": {"a": 5.386, "b": 8.043, "c": 14.324, "beta": 95.93}, "sites": [["C", "2a", -0.0033, 0, 0.1333], ["C", "2a", 0.0476, 0.9633, 0.8395], ["C", "2a", 0.0419, 0.2986, 0.1369], ["C", "2a", 0.083, 0.6543, 0.8397], ["C", "2a", 0.0919, 0.4621, 0.6003], ["C", "2a", 0.1567, 0.6195, 0.5724], ["C", "2a", 0.1728, 0.2021, 0.6906], ["C", "2a", 0.2072, 0.9875, 0.0842], ["C", "2a", 0.2494, 0.285, 0.0861], ["C", "2a", 0.256, 0.3674, 0.6608], ["C", "2a", 0.3323, 0.1311, 0.0602], ["C", "2a", 0.3455, 0.1117, 0.7648], ["C", "2a", 0.3898, 0.6824, 0.6058], ["C", "2a", 0.4441, 0.0917, 0.3332], ["C", "2a", 0.4891, 0.4336, 0.6935], ["H", "2a", 0.0891, 0.9109, 0.424], ["H", "2a", 0.03, 0.692, 0.525], ["H", "2a", 0.1009, 0.3878, 0.8502], ["H", "2a", 0.2448, 0.6638, 0.8012], ["H", "2a", 0.1942, 0.7492, 0.0799], ["H", "2a", 0.265, 0.1442, 0.3076], ["H", "2a", 0.3455, 0.3961, 0.0668], ["H", "2a", 0.3834, 0.1899, 0.8272], ["H", "2a", 0.3779, 0.8626, 0.2606], ["H", "2a", 0.4942, 0.1203, 0.0218], ["H", "2a", 0.5229, 0.0831, 0.7377], ["O", "2a", 0.0254, 0.6411, 0.3405], ["O", "2a", 0.0374, 0.5955, 0.1359], ["O", "2a", 0.2444, 0.9566, 0.7891], ["O", "2a", 0.2976, 0.8398, 0.0594], ["Cl", "2a", 0.4811, 0.8767, 0.57]], "relaxed_in": "r²SCAN+rVV10", "starting_structure": "a measured one from the Crystallography Open Database"}, "ground_state": {"method": "r²SCAN+rVV10", "program": "dft", "energy_above_hull_meV_per_atom": 235, "magnetic_order": "none"}, "notes_on_the_results": {"notes": ["Every transition is moved up by 0.83 eV, which makes the least direct gap 3.74 eV, as in HSE06. That is also its band gap.", "The transition across r²SCAN+rVV10's least direct gap, at the zone-boundary point k = (0.5, 0, 0), is forbidden or nearly so: its Kane energy 2|p|²/m is under 0.01 eV. The first transition at that point whose mean Kane energy is 1 eV or more lies 0.74 eV higher.", "Direct absorption that is under 1 per μm, but can still matter in a thick piece, begins at the least direct gap of 3.74 eV.", "Some polarisation reaches 1 per μm at 4.03 eV, and at 4.30 eV all of them do, a spread of 0.27 eV. The first polarisation lies at 6° from c and the last nearly perpendicular to the ab plane, 16° apart. In between, the strongest absorption falls back to 1.1 per μm, at 4.10 eV.", "Up to 11 eV, the mean ε₂, smoothed by 0.1 eV, has 5 peaks, of which the lowest in energy and the most prominent are 7.5 at 4.6 eV, 2.4 at 5.7 eV, 1.5 at 7.9 eV and 2.3 at 10.3 eV.", "The remaining notes are on the crystal's structure and ground state.", "Its volume ends 7% smaller than in the measured structure from which it began. The calculation leaves out thermal and zero-point expansion."]}, "run_times": {"this_property": ["HSE06 single point with band energies (62 atoms, 20 k-points, bands at 6 k-points): 70 s on 32 vCPUs (Intel Xeon).", "r²SCAN+rVV10 single point with independent-particle optics (62 atoms, 30 k-points, 252 bands, k·p interpolation between the k-points): 42 s on 16 vCPUs (AMD EPYC).", "r²SCAN+rVV10 single point with independent-particle optics (62 atoms, 30 k-points, 1 k-point for the optics, 87 empty bands): 28 s on 16 vCPUs (AMD EPYC).", "Together these used 56 vCPU-minutes."]}}